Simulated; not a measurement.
{"formula": "AuSn4Te2Se", "space_group": "P2/m", "property": "relaxed structure and formation energy", "method": {"name": "r²SCAN+rVV10", "program": "dft"}, "notes": ["A learned potential took the relaxation's first steps, and DFT finished it. No distortion of lower symmetry was looked for, except any that an order of spins or orbitals brings, so the crystal may be unstable against one.", "The values with spin–orbit coupling rest on a further run, with no atom moved. All the others leave it out.", "The hull is built from a list of measured and predicted phases of these elements, in the same method. Most of those were relaxed by a learned potential and then loosely by DFT, which in a few left the potential's cell as it was.", "In our tests the cohesive energies of 22 transition metals missed by 0.4 eV per atom on average, and a compound carries its elements' errors in proportion.", "The states at the Fermi level are averaged over about 0.1 eV.", "A label such as Sn1 counts that element's sites, in the structure's order.", "Our list of phases has no other structure of this formula, so none was compared."], "values": {"formation_energy_eV_per_atom": -0.243, "energy_above_hull_meV_per_atom": 52, "cohesive_energy_eV_per_atom": 3.42, "band_gap_eV": 0.0, "states_at_fermi_level_per_eV_per_atom": 0.31, "unenhanced_sommerfeld_coefficient_mJ_per_K2_per_mol_of_atoms": 0.73, "density_g_per_cm3": 7.65, "volume_Å3_per_atom": 27.3, "magnetic_order": "none", "formation_energy_with_spin_orbit_eV_per_atom": -0.237, "band_gap_with_spin_orbit_eV": 0.0, "states_at_fermi_level_with_spin_orbit_per_eV_per_atom": 0.3, "dimensions_of_bonding": 3, "is_polar": false, "nearest_neighbours_Å": {"Au–Sn": 2.83, "Sn–Se": 2.94, "Sn–Te": 3.09}, "neighbours": {"Au": "6 Sn (2 at 2.83 and 4 at 2.86 Å) [octahedron, angles 86 to 94°]", "Sn1": "1 Au at 2.83 Å, 2 Se at 2.95 Å and 3 Te (2 at 3.09 and 1 at 3.20 Å)", "Sn2": "2 Au at 2.86 Å, 1 Se at 2.94 Å and 3 Te (1 at 3.10 and 2 at 3.17 Å) [SnSeTe₃, all to one side, with angles of 83, 86, 88 and 172°]", "Te1": "6 Sn (4 at 3.09 and 2 at 3.10 Å)", "Te2": "6 Sn (4 at 3.17 and 2 at 3.20 Å)", "Se": "6 Sn (2 at 2.94 and 4 at 2.95 Å)"}, "shortest_distances_of_other_pairs_Å": {"Sn–Sn": 3.9}, "lowest_mixture_of_other_formulas": [{"formula": "SnTe", "space_group": "Fm-3m", "share_of_atoms": 0.5, "formation_energy_eV_per_atom": -0.283, "structure_is_from": "the Materials Project"}, {"formula": "AuSn", "space_group": "P6_3/mmc", "share_of_atoms": 0.25, "formation_energy_eV_per_atom": -0.135, "structure_is_from": "the Materials Project"}, {"formula": "SnSe", "space_group": "Pnma", "share_of_atoms": 0.25, "formation_energy_eV_per_atom": -0.478, "structure_is_from": "the Materials Project"}], "energy_above_that_mixture_meV_per_atom": 52}, "structure": {"cell": {"a": 7.374, "b": 4.189, "c": 7.46, "beta": 108.6}, "sites": [["Au", "1a", 0, 0, 0], ["Sn", "2m", 0.2225, 0, 0.7539], ["Sn", "2n", 0.2184, 0.5, 0.2318], ["Te", "1e", 0.5, 0.5, 0], ["Te", "1g", 0.5, 0, 0.5], ["Se", "1f", 0, 0.5, 0.5]], "relaxed_in": "r²SCAN+rVV10", "before_relaxation": {"source": "a calculated one from the Alexandria database", "space_group": "P2/m", "cell": {"a": 7.488, "b": 4.286, "c": 7.539, "beta": 109.27}, "sites": [["Au", "1a", 0, 0, 0], ["Sn", "2m", 0.2242, 0, 0.7513], ["Sn", "2n", 0.2198, 0.5, 0.233], ["Te", "1e", 0.5, 0.5, 0], ["Te", "1g", 0.5, 0, 0.5], ["Se", "1f", 0, 0.5, 0.5]]}}, "notes_on_the_results": {"notes": ["Through its 3 Te and 2 Se, Sn1 shares edges with 8 Sn, and corners with 9 Sn (Sn–Se/Te–Sn 83 to 180°). Through its 3 Te and 1 Se, Sn2 shares edges with 5 Sn, and corners with 10 Sn (Sn–Se/Te–Sn 83 to 180°). That count leaves out Au.", "The formation energy is relative to fcc Au, grey Sn, trigonal Te and trigonal Se.", "No moments survive from a start with parallel spins."], "on_the_method": {"known_error": "On compounds with a large volume per atom in our tests, it missed measured formation enthalpies by 0.06 eV per atom and volumes by 1.7% on average. Its competing phases and elements may have used any of our builds. Put on one zero, their energies agreed within 0.13 meV per atom in nine of ten, but about one magnetic run in fifty ended in another state."}}, "run_times": {"relaxation_and_ground_state": ["The learned potential PET-MAD, first guess at the structure, which DFT may not use (8 atoms): 13 s on 4 vCPUs (AMD EPYC).", "r²SCAN+rVV10 single point, 2 runs (8 atoms): 16 s (144 k-points, light settings) and 19 s (48 k-points, spin-polarised) on 4 vCPUs (AMD EPYC).", "r²SCAN+rVV10 single point, 2 runs (8 atoms): 8 s (144 k-points, spin-polarised, light settings) and 10 s (384 k-points) on 16 vCPUs (AMD EPYC).", "r²SCAN+rVV10 relaxation, 2 runs (8 atoms): 15 s (168 k-points, 7 steps) and 19 s (384 k-points, 5 steps) on 16 vCPUs (AMD EPYC).", "r²SCAN+rVV10 single point with band energies (8 atoms, 240 k-points, bands at 311 k-points): 9 s on 16 vCPUs (AMD EPYC).", "r²SCAN+rVV10 single point with density of states (8 atoms, 80 k-points, 640-point k-mesh for the density of states): 13 s on 16 vCPUs (AMD EPYC).", "r²SCAN+rVV10+SOC single point with density of states (8 atoms, 80 k-points, 640-point k-mesh for the density of states): 37 s on 16 vCPUs (AMD EPYC).", "Together these used 33 vCPU-minutes."]}}